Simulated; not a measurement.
{"formula": "RbGdZnS3", "space_group": "Cmcm", "property": "relaxed structure and formation energy", "method": {"name": "r²SCAN+rVV10", "program": "dft"}, "notes": ["A learned potential took the relaxation's first steps, and DFT finished it. No distortion of lower symmetry was looked for, except any that an order of spins or orbitals brings, so the crystal may be unstable against one.", "The hull is built from a list of measured and predicted phases of these elements, in the same method. Most of those were relaxed by a learned potential and then loosely by DFT, which in a few left the potential's cell as it was.", "A label such as S1 counts that element's sites, in the structure's order.", "Our list of phases has no other structure of this formula, so none was compared.", "Its gap is called direct or indirect in the zone of the magnetic cell, which is twice as large as the crystal's primitive cell and folds its bands.", "The gap in r²SCAN+rVV10 is typically 20 to 30% too narrow, by our tests.", "r²SCAN+rVV10 can choose the wrong magnetic order, or give one to a crystal that really has none."], "values": {"formation_energy_eV_per_atom": -1.741, "energy_above_hull_meV_per_atom": 10, "cohesive_energy_eV_per_atom": 4.41, "band_gap_eV": 3.01, "gap_is_direct": false, "least_direct_gap_eV": 3.11, "density_g_per_cm3": 4.37, "volume_Å3_per_atom": 25.61, "magnetic_order": "antiferromagnetic", "kind_of_order_is_decided_in_this_method": true, "net_moment_μB_per_formula_unit": 0.0, "dimensions_of_bonding": 3, "is_polar": false, "nearest_neighbours_Å": {"Zn–S": 2.3, "Gd–S": 2.76, "Rb–S": 3.34}, "neighbours": {"Rb": "8 S (2 at 3.34, 4 at 3.43 and 2 at 3.75 Å) and 2 Zn at 3.75 Å", "Gd": "6 S (4 at 2.76 and 2 at 2.77 Å) [GdS₆ octahedron]", "Zn": "4 S (2 at 2.30 and 2 at 2.44 Å) [ZnS₄ tetrahedron, angles 107 to 118°]", "S1": "2 Zn at 2.44 Å (110° apart), 2 Gd at 2.77 Å and 2 Rb at 3.34 Å", "S2": "1 Zn at 2.30 Å, 2 Gd at 2.76 Å and 3 Rb (2 at 3.43 and 1 at 3.75 Å)"}, "shortest_distances_of_other_pairs_Å": {"Gd–Zn": 3.37}, "lowest_mixture_of_other_formulas": [{"formula": "RbGdS2", "space_group": "R-3m", "share_of_atoms": 0.667, "formation_energy_eV_per_atom": -2.139, "structure_is_from": "the Materials Project"}, {"formula": "ZnS", "space_group": "F-43m", "share_of_atoms": 0.333, "formation_energy_eV_per_atom": -0.973, "structure_is_from": "the Materials Project"}], "energy_above_that_mixture_meV_per_atom": 10}, "structure": {"cell": {"a": 4.007, "b": 14.465, "c": 10.604}, "sites": [["Rb", "4c", 0, 0.2593, 0.25], ["Gd", "4a", 0, 0, 0], ["Zn", "4c", 0, 0.5402, 0.25], ["S", "4c", 0, 0.9439, 0.25], ["S", "8f", 0, 0.3774, 0.5647]], "relaxed_in": "r²SCAN+rVV10", "before_relaxation": {"source": "a calculated one from the Alexandria database", "space_group": "Cmcm", "cell": {"a": 4.048, "b": 14.929, "c": 10.717}, "sites": [["Rb", "4c", 0, 0.2569, 0.25], ["Gd", "4a", 0, 0, 0], ["Zn", "4c", 0, 0.5369, 0.25], ["S", "4c", 0, 0.9429, 0.25], ["S", "8f", 0, 0.3818, 0.5658]]}}, "notes_on_the_results": {"notes": ["Through its 6 S, Gd shares edges with 2 Gd and 4 Zn, and corners with 2 Gd (Gd–S–Gd 146°). Through its 4 S, Zn shares edges with 4 Gd, and corners with 2 Zn (Zn–S–Zn 110°). That count leaves out Rb.", "The formation energy is relative to bcc Rb, ferromagnetic hcp Gd, hcp Zn and orthorhombic S₈.", "The relaxed crystal is itself among the listed phases, one from OQMD."], "on_the_method": {"known_error": "On compounds with a large volume per atom in our tests, it missed measured formation enthalpies by 0.06 eV per atom and volumes by 1.7% on average. Its competing phases and elements may have used any of our builds. Put on one zero, their energies agreed within 0.13 meV per atom in nine of ten, but about one magnetic run in fifty ended in another state."}}, "run_times": {"relaxation_and_ground_state": ["The learned potential PET-OMat, first guess at the structure, which DFT may not use (12 atoms): 13 s on 4 vCPUs (AMD EPYC).", "r²SCAN+rVV10 single point, 10 runs (spin-polarised): from 14 s (12 atoms, 24 k-points, light settings) to 33 s (24 atoms, 15 k-points, light settings) on 4 vCPUs (Intel Xeon), summing to 3.6 min.", "r²SCAN+rVV10 single point, 5 runs (spin-polarised): from 8 s (24 atoms, 12 k-points, light settings) to 24 s (24 atoms, 72 k-points) on 16 vCPUs (Intel Xeon), summing to 69 s.", "r²SCAN+rVV10 relaxation (12 atoms, 48 k-points, spin-polarised, 5 steps): 9 s on 16 vCPUs (Intel Xeon).", "r²SCAN+rVV10 single point with band energies, 3 runs (24 atoms, 72 k-points, spin-polarised): from 30 s (bands at 9 k-points) to 79 s (bands at 68 k-points) on 16 vCPUs (Intel Xeon), summing to 2.8 min.", "Together these used 81 vCPU-minutes."]}}